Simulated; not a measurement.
{"material": "amorphous Sb₅₆Te₂₈Se₁₆", "family": "selector and phase-change alloys", "design": {"base": "Sb", "second": "Te", "second_percent": 28, "third": "Se", "third_percent": 16, "fourth": null, "fourth_percent": 0}, "nominal_atomic_percent": {"Sb": 56.0, "Se": 16.0, "Te": 28.0}, "method": "One cell of this glass, which learned potentials quenched from the melt and DFT then relaxed. One cell's values scatter about the glass's. The melts were cooled under a load, which was chosen to bring six trial glasses near their measured densities. So fast a quench leaves more disorder than a real glass has, and the composition may really crystallise or unmix. The cells were relaxed in r²SCAN+rVV10 at one k-point, without spin, first by VASP and then more tightly by our DFT code, which moved this cell's atoms by up to 0.98 Å. The density, the neighbours, the spectrum and HSE06's levels are our DFT code's, of the cells as it left them. The moduli, the formation energy and any dielectric constant are VASP's, of the cells as VASP had left them. A cell counts as relaxed if no force is over 0.15 eV/Å. A learned potential proposes how the ions follow a strain or a field, and directions in which it slides are pinned. That can leave one cell's modulus a fifth too high. The moduli are Voigt's averages, an upper bound. Neighbours are counted within 0.4 Å of the sum of their covalent radii but not across four-membered rings, and their means are over the atoms. The mean bond length averages each kind of bond's median. The formation energy is from the elements' crystals and molecules, whose runs had their own cutoff and k-meshes, with no correction. The electrons' responses are plain r²SCAN's. The spectrum is our DFT code's, of independent electrons on a 2×2×2 mesh, with the empty bands raised by HSE06's shift. Tauc's line is fitted where α is 100,000 to 400,000 per cm. The index is at 1550 nm, from that spectrum alone. The index leaves out the defects' absorption, below the Tauc gap or under 0.25 eV in r²SCAN. A nearly gapless cell's index can be a fifth from the others'. In plain r²SCAN this cell's gap is 0.74 eV at Γ, but 0.51 eV on the spectrum's mesh, so a gap at Γ overstates its band gap.", "check_against_measurements": {"summary": "Against measurements on chalcogenide films and glasses, this method's mean error, and its root-mean-square error in a change, were: density 3% low and 4% (32 cases, and 1 with no value); Young's modulus 14% low and 20% (32 cases); index 7% high and 11% (18 cases); dielectric constant κ 4% high and 24% (8 cases, and 2 with no value); Tauc gap 22% low and 29% (27 cases). Over amorphous materials of all sorts, they were 1% high and 2% for 50 bond lengths, and 1% high and 13% for 53 coordination numbers. Between like materials the Tauc gap did no better than predicting no change. There were too few cases to judge dielectric constant κ. No formation energy or thermal conductivity was compared. The check didn't have our DFT code's relaxation, spectra and levels, so the errors with those are untested.", "properties": {"density": {"bar": "met", "least_change_taken_as_resolved": "10%"}, "Young's modulus": {"bar": "missed, with an error in a change of 20%, against a bar of 13% and 44% for predicting no change", "least_change_taken_as_resolved": "22%"}, "refractive index": {"bar": "missed, with an error in a change of 11%, against a bar of 3.5% and 22% for predicting no change", "least_change_taken_as_resolved": "13%"}, "mean bond length": {"bar": "missed, with an error in a change of 2.7% among films, against a bar of 2% and 22% for predicting no change", "least_change_taken_as_resolved": "4%"}, "mean coordination number": {"bar": "missed, with an error in a change of 13% (15% among films), against a bar of 10% and 69% for predicting no change", "least_change_taken_as_resolved": "17%"}}, "failed": {"Tauc gap, between like materials": "an error in a change of 29%, against a bar of 9% and 24% for predicting no change"}}, "atoms_in_the_cell": {"Sb": 56, "Se": 16, "Te": 28}, "density_g_per_cm3": 5.81, "youngs_modulus_gpa": null, "mean_coordination": 2.72, "mean_bond_length_angstrom": 2.82, "formation_energy_ev_per_atom": -0.008, "refractive_index": 4.821, "tauc_gap_ev": 0.703, "bulk_modulus_gpa": null, "shear_modulus_gpa": null, "hse06_gap_between_levels_at_gamma_ev": 0.97, "failures": ["It gave no response to a field. As VASP had left it, its gap in r²SCAN is under 0.25 eV, which is too narrow for a finite field."], "structure_from_the_learned_potential": {"cubic_cell_side_angstrom": 14.614, "positions_angstrom": {"Sb": [[0.436, 4.838, 14.581], [9.323, 9.347, 0.809], [1.511, 11.805, 10.221], [5.26, 12.197, 7.243], [7.74, 3.817, 13.659], [3.167, 8.522, 10.902], [13.481, 1.947, 11.86], [0.73, 9.968, 8.113], [11.939, 4.588, 9.203], [3.9, 13.436, 13.143], [9.957, 13.215, 0.127], [12.53, 11.548, 12.522], [0.259, 0.855, 2.384], [12.718, 11.273, 8.251], [4.298, 10.586, 12.61], [4.498, 12.546, 1.178], [14.57, 2.125, 4.945], [7.389, 11.478, 2.914], [7.246, 2.989, 4.96], [0.596, 6.014, 6.323], [13.044, 13.218, 2.568], [1.85, 12.177, 5.156], [6.726, 9.075, 13.236], [8.052, 4.288, 7.458], [6.745, 9.221, 9.003], [1.942, 4.608, 11.177], [2.354, 4.071, 4.943], [1.78, 8.25, 4.762], [0.992, 2.161, 9.88], [13.494, 7.308, 2.272], [3.36, 9.734, 0.659], [10.844, 0.9, 7.7], [14.321, 8.033, 9.963], [11.272, 5.287, 0.523], [3.375, 2.849, 7.374], [2.502, 7.225, 13.396], [0.72, 10.852, 12.983], [10.788, 1.873, 10.5], [8.746, 0.435, 5.408], [13.791, 0.619, 7.321], [4.911, 4.091, 10.816], [7.335, 4.001, 1.988], [9.13, 1.042, 1.592], [4.854, 5.49, 1.96], [10.483, 7.709, 12.253], [12.601, 7.037, 7.868], [5.038, 1.205, 5.667], [10.166, 12.044, 5.772], [6.959, 0.344, 11.544], [9.895, 8.129, 8.304], [4.809, 8.94, 4.775], [4.02, 2.074, 14.19], [5.798, 7.347, 11.008], [12.135, 3.533, 4.221], [9.732, 5.293, 2.971], [13.89, 9.617, 3.987]], "Se": [[1.401, 2.624, 13.649], [10.92, 0.859, 3.569], [0.088, 8.048, 13.448], [14.191, 3.508, 8.107], [4.817, 4.481, 13.614], [6.924, 1.291, 14.048], [4.388, 11.557, 4.377], [13.249, 3.62, 1.488], [6.652, 0.114, 7.412], [12.529, 13.847, 0.041], [11.4, 9.719, 6.329], [10.017, 11.62, 2.499], [10.906, 3.68, 6.727], [12.106, 9.725, 10.534], [8.834, 6.819, 14.122], [12.99, 6.127, 4.591]], "Te": [[0.472, 11.241, 2.031], [13.73, 13.354, 10.24], [13.413, 12.847, 5.782], [9.957, 12.731, 8.503], [6.063, 11.775, 10.046], [8.888, 10.004, 11.625], [2.583, 14.344, 3.446], [9.937, 14.081, 11.785], [5.671, 8.546, 1.772], [4.178, 9.317, 7.657], [6.922, 14.271, 3.199], [5.193, 4.958, 7.969], [1.171, 13.736, 13.518], [9.161, 5.99, 10.229], [7.838, 2.85, 10.574], [8.286, 6.857, 6.309], [9.774, 8.092, 3.257], [7.671, 10.651, 5.743], [4.166, 1.338, 10.813], [10.443, 2.811, 14.002], [1.693, 6.64, 2.398], [2.06, 6.344, 8.932], [13.304, 4.82, 11.997], [3.935, 2.684, 2.366], [4.934, 5.713, 4.793], [6.962, 12.151, 14.376], [2.665, 13.61, 7.524], [11.988, 9.388, 14.575]]}}, "structure_relaxed_by_dft": {"cubic_cell_side_angstrom": 14.934, "positions_angstrom": {"Sb": [[14.919, 4.348, 0.129], [9.645, 9.423, 0.826], [1.694, 12.138, 9.914], [5.448, 12.772, 7.525], [7.955, 4.037, 13.863], [2.984, 8.587, 10.999], [13.644, 1.975, 11.889], [0.467, 10.059, 8.252], [12.245, 4.719, 9.232], [3.624, 13.048, 13.056], [10.22, 13.58, 0.318], [12.601, 11.613, 12.912], [0.206, 0.845, 2.803], [12.986, 11.667, 8.397], [4.55, 9.992, 13.505], [4.887, 13.425, 0.71], [14.748, 2.292, 5.251], [7.506, 11.96, 2.957], [7.584, 3.206, 5.225], [1.178, 6.526, 6.007], [13.342, 13.49, 2.869], [1.999, 12.429, 5.26], [6.752, 8.206, 13.334], [7.993, 4.529, 7.762], [6.641, 9.59, 9.093], [1.394, 4.746, 11.765], [2.446, 4.231, 4.766], [2.408, 8.234, 3.996], [0.873, 2.445, 10.008], [14.007, 7.35, 2.458], [4.027, 10.611, 1.323], [11.105, 1.031, 7.861], [14.142, 8.417, 10.277], [11.645, 5.362, 0.688], [3.419, 3.069, 7.243], [2.873, 7.651, 13.696], [0.467, 10.912, 12.802], [11.022, 2.066, 10.594], [8.897, 0.588, 5.715], [14.03, 0.727, 7.581], [4.916, 2.976, 10.578], [7.628, 4.239, 1.868], [9.39, 1.159, 1.761], [5.224, 5.812, 1.803], [10.723, 7.878, 12.439], [12.7, 7.304, 8.019], [5.256, 1.548, 5.642], [10.368, 12.41, 5.972], [7.455, 0.079, 12.202], [10.022, 8.237, 8.636], [4.852, 9.291, 5.189], [3.997, 2.138, 14.217], [5.645, 7.468, 10.784], [12.215, 3.466, 4.466], [10.017, 5.518, 3.057], [14.782, 9.596, 4.159]], "Se": [[1.325, 2.3, 14.175], [11.064, 0.943, 3.946], [0.752, 8.938, 14.512], [14.57, 3.933, 8.21], [4.637, 4.317, 12.85], [7.18, 1.537, 14.41], [4.444, 11.805, 4.424], [13.24, 3.217, 1.754], [6.546, 0.331, 7.596], [12.786, 14.203, 0.413], [11.674, 10.163, 6.512], [10.095, 11.889, 2.441], [11.008, 3.835, 6.899], [11.999, 10.18, 10.741], [9.485, 6.856, 14.561], [13.754, 6.174, 4.796]], "Te": [[0.52, 11.573, 2.303], [14.293, 13.637, 10.505], [13.876, 13.28, 6.126], [10.173, 13.236, 8.652], [6.184, 12.172, 10.219], [8.744, 9.901, 12.23], [2.617, 14.755, 3.809], [10.283, 14.637, 12.086], [6.267, 9.113, 2.178], [4.02, 9.709, 7.908], [7.262, 14.891, 3.299], [5.115, 5.142, 8.186], [1.101, 13.298, 14.18], [9.406, 6.138, 10.565], [7.7, 2.544, 10.591], [8.424, 7.06, 6.562], [10.482, 8.281, 3.287], [7.975, 10.975, 5.645], [3.734, 0.413, 11.34], [10.618, 3.121, 14.239], [1.567, 5.969, 1.845], [1.668, 6.488, 9.55], [13.465, 4.898, 12.017], [4.335, 3.052, 1.951], [5.012, 5.793, 4.638], [7.25, 12.587, 14.405], [2.749, 13.88, 7.772], [12.343, 9.621, 0.014]]}}, "structure_as_vasp_had_left_it": {"cubic_cell_side_angstrom": 14.847, "positions_angstrom": {"Sb": [[0.466, 4.996, 14.833], [9.474, 9.347, 0.785], [1.757, 12.162, 9.737], [5.533, 12.283, 7.347], [7.892, 3.785, 13.881], [3.113, 8.509, 11.291], [13.705, 2.203, 11.902], [0.608, 10.1, 8.011], [12.028, 4.859, 9.358], [3.843, 13.406, 13.226], [10.194, 13.447, 0.222], [12.59, 11.538, 12.704], [0.274, 0.811, 2.557], [12.921, 11.584, 8.376], [4.228, 10.501, 13.074], [4.553, 12.842, 1.095], [14.657, 2.175, 5.038], [7.654, 11.772, 2.752], [7.366, 3.116, 4.98], [0.618, 5.991, 6.473], [13.279, 13.403, 2.682], [1.895, 12.337, 5.232], [6.704, 8.911, 13.392], [8.344, 4.352, 7.483], [6.752, 9.309, 9.262], [1.86, 4.737, 11.197], [2.32, 4.041, 5.026], [1.944, 8.099, 4.805], [0.915, 2.387, 9.79], [13.823, 7.294, 2.485], [3.496, 9.957, 0.984], [10.963, 1.123, 7.796], [14.488, 8.282, 10.052], [11.565, 5.364, 0.548], [3.529, 2.897, 7.454], [2.636, 7.344, 13.864], [0.578, 10.846, 12.698], [11.06, 2.171, 10.574], [8.852, 0.511, 5.513], [13.845, 0.654, 7.408], [4.761, 3.859, 10.861], [7.563, 4.135, 2.102], [9.43, 1.057, 1.724], [5.032, 5.551, 1.981], [10.591, 7.86, 12.404], [12.739, 7.3, 7.934], [5.191, 1.289, 5.718], [10.092, 12.313, 6.089], [7.304, 0.409, 11.807], [10.058, 8.421, 8.354], [4.76, 9.03, 4.957], [3.97, 2.077, 14.263], [5.729, 7.331, 11.147], [12.233, 3.51, 4.125], [9.994, 5.465, 3.01], [14.367, 9.592, 4.2]], "Se": [[1.386, 2.789, 13.873], [11.185, 0.732, 3.618], [0.399, 8.655, 14.137], [14.22, 3.692, 8.111], [4.869, 4.4, 13.499], [7.034, 1.316, 14.284], [4.354, 11.654, 4.504], [13.433, 3.711, 1.57], [6.914, 0.381, 7.468], [12.742, 14.05, 0.169], [11.48, 10.0, 6.44], [10.249, 11.869, 2.458], [11.037, 3.782, 6.748], [12.19, 9.847, 10.689], [8.988, 6.944, 14.38], [13.134, 6.064, 4.69]], "Te": [[0.479, 11.327, 2.217], [14.151, 13.507, 10.376], [13.434, 13.106, 5.949], [10.16, 13.106, 8.757], [6.307, 11.972, 10.155], [8.875, 10.083, 11.887], [2.622, 14.595, 3.644], [10.195, 14.689, 12.059], [5.822, 8.741, 2.096], [4.187, 9.73, 7.937], [7.143, 14.545, 3.224], [5.349, 4.98, 8.003], [1.172, 13.326, 14.03], [9.334, 6.157, 10.379], [7.83, 3.103, 10.882], [8.449, 6.958, 6.432], [10.169, 8.27, 3.278], [7.711, 10.683, 6.093], [4.155, 1.152, 10.928], [10.632, 2.925, 14.263], [1.71, 6.326, 2.406], [2.053, 6.531, 9.02], [13.547, 5.087, 11.94], [4.164, 2.735, 2.188], [4.924, 5.688, 4.806], [7.083, 12.246, 14.793], [2.629, 13.904, 7.591], [12.156, 9.492, 14.789]]}}, "notes_on_the_results": {"why_null": "Values of youngs_modulus_gpa, bulk_modulus_gpa and shear_modulus_gpa that aren't known to be sound are left out."}, "run_times": ["melt and quench on a learned NEP in LAMMPS, and an anneal on PET-MAD-S 1.6, 6 runs (100 atoms): 914 to 1,290 s each on 4 vCPUs (AMD EPYC).", "r²SCAN+rVV10 relaxation in our DFT code, 4 runs (100 atoms): 107 to 393 s each on 8 vCPUs (AMD EPYC).", "r²SCAN optical spectrum and HSE06 levels in our DFT code, 4 runs (100 atoms): 111 to 157 s each on 16 vCPUs (AMD EPYC)."]}